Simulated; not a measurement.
{"material": "P6₃/mmc MnSb(10-10) on I4/mmm Gd₂BiO₂(001)", "family": "joints between two conductors", "design": {"substrate": "Gd2BiO2", "film": "MnSb", "fit": 1}, "method": "One abrupt interface between two stoichiometric slabs in vacuum, at 0 K, with the film strained to the substrate. Indices are on the axes of each space group's standard setting. Each crystal was relaxed beforehand in r²SCAN+rVV10 in VASP. The learned potential PET-MAD ranked its faces and endings, and with D3 chose the arrangement, and but for magnetic metals and some other magnets set the film's thinning and inner displacements and each slab's far face, which DFT holds as they are. r²SCAN+rVV10 in our DFT code (PAW, 480 eV, dipole correction) relaxed up to 6 Å on each side of the interface, and the same atoms of each slab alone, for up to three pairs of endings. The values are those of the pair with the highest work of separation less the cost of its two cuts, which is the potential's less what the bare slabs gain in DFT.", "check_against_measurements": {"summary": "The works were compared with published values for 30 pairs. The 6 pairs of solid elements, whose values rest on estimated surface energies, were 0.27 J/m² off (root mean square), but the 24 of a metal on a carbide, nitride or boride, mostly measured as liquid drops and then raised by 28% (the median by which the solid metals' calculated surface energies exceed their liquids' measured surface tensions), were 1.3 J/m² too high on average, and their differences hardly beat predicting none (1.15 against 1.26 J/m²). The work functions of 41 faces, nearly all of elements, were 0.31 eV off, and 0.11 eV too low on average. Works between other compounds, and the distance, are unchecked. About a fifth of the library was added after this comparison: most of its magnets, ordered alloys and semimetals, every crystal of over 24 atoms, and those with Pr, Nd or a noble gas.", "properties": {"work of separation": {"bar": "missed, with an error in a change of 1.18 J/m², against a bar of 0.45 and 1.44 for predicting no change", "least_change_taken_as_resolved": "1.45 J/m²"}, "contact potential": {"bar": "missed, with an error in a change of 0.41 eV, against a bar of 0.30 and 0.82 for predicting no change", "least_change_taken_as_resolved": "0.45 eV"}}}, "known_limit": "Where our DFT code holds a lanthanide's 4f shell in the core, it uses pslibrary's PAW files with an added f projector. That projector was set by agreement with VASP, so a repeat in VASP isn't wholly independent.", "warnings": ["r²SCAN often makes a magnetic metal's moments too large, as it may MnSb's.", "The 4f electrons of Gd are held in the core, as for a trivalent atom, by pslibrary's PAW files with an added f projector that was set by agreement with VASP.", "Nothing tests whether the two crystals would react, or whether this interface could be grown. Other faces, endings or oxygen contents can give very different values."], "substrate": {"formula": "Gd2BiO2", "space_group": "I4/mmm", "lattice_lengths_A": [3.882, 3.882, 13.511], "face": "(001)", "cells_in_the_ending": 1, "outer_planes_before_relaxing": "Gd, O₂ at 1.1 Å, Gd at 2.3 Å", "bare_work_function_eV": 4.06}, "film": {"formula": "MnSb", "space_group": "P6_3/mmc", "lattice_lengths_A": [4.125, 4.125, 5.763], "face": "(10-10)", "cells_in_the_ending": 1, "outer_planes_before_relaxing": "Sb, Mn₂ at 1.2 Å, Sb at 2.4 Å", "note": "The lattice lengths are the unstrained crystal's, and the bare levels the strained film's.", "bare_work_function_eV": 4.78}, "fit": "4 cells of MnSb(10-10) on 6 of Gd₂BiO₂(001), with [0001] along [1-10], in 90.4 Å² and 124 atoms; the film is strained by −0.2% and −4.7% in the plane and +2.7% along its normal", "values": {"work_of_separation_J_per_m2": 2.02, "shortest_distance_across_A": 3.08, "contact_potential_eV": 0.72}, "standard_errors": {}, "definitions": {"work_of_separation_J_per_m2": "The energy to part the interface into two relaxed slabs, with the film still strained.", "shortest_distance_across_A": "The shortest distance between an atom of the substrate and one of the film.", "contact_potential_eV": "The film's work function less the substrate's, on the bare faces that join."}, "search": ["the learned potential PET-MAD, with D3's dispersion, relaxed 32 placings of 2 pairs of endings, and has a work of separation of 2.16 J/m² for this one", "Gd₂BiO₂ ends, before relaxing and in one cell of its face, in Gd, O₂ at 1.1 Å, Gd at 2.3 Å", "MnSb ends, before relaxing and in one cell of its face, in Sb, Mn₂ at 1.2 Å, Sb at 2.4 Å", "the potential has no spin, and was given Y in place of Gd and V in place of Mn", "in the search, magnetic MnSb kept its bulk's structure throughout"], "other_endings": ["1 more pair of endings gave no result in DFT"], "bonding": "shortest distance across 3.08 Å (Sb–Gd, the film's atom first); contacts within 1.17 times their covalent radii and 0.7 Å of both atoms' shortest: Sb–Gd 8.8 per nm² at 3.08–3.36 Å, Mn–Gd 2.2 per nm² at 3.73–3.74 Å", "magnetism": ["bulk MnSb is ferromagnetic, with 3.8 µB on Mn and 3.7 µB for each formula unit, which came lowest from 6 collinear starts in VASP's r²SCAN before it was relaxed, by 80 meV for each magnetic atom; longer and non-collinear orders weren't tried, and the real crystal's may differ", "in our DFT code's spheres, which differ from VASP's, its magnetic atoms nearest the interface have 3.6 to 3.9 µB on Mn, against 3.8 µB on Mn at the bare face; inside the slab they have 3.7 µB on Mn", "with spins started as in the bulk, the joined cell has 114.7 µB, and its parts 115.9"], "moments_of_the_structures_atoms_bohr_magnetons": [-0.0, -0.0, -0.0, -0.0, 0.0, -0.0, -0.0, 0.0, -0.0, -0.0, -0.0, -0.0, -0.0, -0.0, -0.0, -0.0, 0.0, -0.0, 0.0, -0.0, -0.0, -0.0, -0.0, -0.0, -0.0, -0.0, 0.0, 0.0, 0.0, -0.0, -0.0, -0.0, -0.0, -0.0, -0.0, -0.0, 0.0, 0.0, 0.0, -0.0, -0.0, -0.0, -0.0, -0.0, -0.0, -0.0, 0.0, 0.0, 0.0, -0.0, -0.0, -0.0, -0.0, -0.0, 0.0, -0.0, -0.0, 0.0, -0.0, -0.0, -0.23, 3.87, 3.87, -0.17, -0.18, 3.66, 3.66, -0.18, -0.18, 3.65, 3.63, -0.16, -0.19, 3.82, 3.77, -0.08, -0.23, 3.87, 3.87, -0.17, -0.18, 3.66, 3.66, -0.18, -0.18, 3.65, 3.62, -0.16, -0.19, 3.62, 3.89, -0.08, -0.23, 3.87, 3.87, -0.17, -0.18, 3.66, 3.66, -0.18, -0.18, 3.63, 3.65, -0.16, -0.19, 3.77, 3.82, -0.08, -0.23, 3.87, 3.87, -0.17, -0.18, 3.66, 3.66, -0.18, -0.18, 3.62, 3.65, -0.16, -0.19, 3.89, 3.62, -0.08], "structure": {"cell_A": [[3.882, 3.882, 0.0], [-11.646, 11.646, 0.0], [0.0, 0.0, 40.32]], "symbols": "Bi Gd O O Gd Bi Gd O O Gd Bi Gd O O Gd Bi Gd O O Gd Bi Gd O O Gd Bi Gd O O Gd Bi Gd O O Gd Bi Gd O O Gd Bi Gd O O Gd Bi Gd O O Gd Bi Gd O O Gd Bi Gd O O Gd Sb Mn Mn Sb Sb Mn Mn Sb Sb Mn Mn Sb Sb Mn Mn Sb Sb Mn Mn Sb Sb Mn Mn Sb Sb Mn Mn Sb Sb Mn Mn Sb Sb Mn Mn Sb Sb Mn Mn Sb Sb Mn Mn Sb Sb Mn Mn Sb Sb Mn Mn Sb Sb Mn Mn Sb Sb Mn Mn Sb Sb Mn Mn Sb", "substrate_atoms": 60, "positions_from_the_learned_potential_A": [[-3.89, 11.65, 6.65], [-5.83, 9.71, 9.11], [-5.83, 11.65, 10.21], [-3.89, 9.71, 10.21], [-3.89, 11.65, 11.29], [-5.82, 9.71, 13.49], [-3.92, 11.59, 15.62], [-3.96, 9.63, 16.74], [-5.84, 11.65, 16.79], [-5.9, 9.67, 17.75], [-7.77, 11.65, 6.65], [-5.83, 13.59, 9.11], [-9.71, 11.65, 10.21], [-7.77, 9.71, 10.21], [-7.77, 11.65, 11.29], [-5.82, 13.59, 13.49], [-7.77, 11.71, 15.63], [-7.79, 9.7, 16.69], [-9.64, 11.74, 16.89], [-9.66, 9.74, 17.77], [-0.01, 7.76, 6.65], [-1.95, 5.82, 9.11], [-1.95, 7.77, 10.21], [-0.01, 5.82, 10.21], [-0.01, 7.77, 11.29], [-1.94, 5.82, 13.49], [-0.06, 7.78, 15.64], [0.01, 5.85, 16.79], [-2.02, 7.73, 16.74], [-1.96, 5.8, 17.77], [-3.89, 7.76, 6.65], [-1.95, 9.71, 9.11], [-5.83, 7.77, 10.21], [-3.89, 5.82, 10.21], [-3.89, 7.77, 11.29], [-1.94, 9.71, 13.49], [-3.97, 7.69, 15.66], [-3.97, 5.77, 16.89], [-5.91, 7.69, 16.85], [-2.06, 9.62, 17.9], [3.87, 3.88, 6.65], [1.93, 1.94, 9.11], [1.93, 3.88, 10.21], [-7.77, 13.59, 10.21], [3.87, 3.88, 11.29], [1.94, 1.94, 13.49], [0.09, 0.1, 15.66], [-7.72, 13.68, 16.74], [2.02, 3.97, 16.75], [2.04, 2.07, 17.9], [-0.01, 3.88, 6.65], [1.93, 5.82, 9.11], [-1.95, 3.88, 10.21], [-0.01, 1.94, 10.21], [-0.01, 3.88, 11.29], [1.94, 5.82, 13.49], [0.06, 3.93, 15.62], [0.09, 2.03, 16.85], [-1.93, 3.91, 16.69], [-1.89, 2.03, 17.75], [-2.03, 3.98, 33.67], [-4.45, 4.46, 32.45], [-2.51, 6.41, 32.45], [-3.0, 8.83, 31.23], [-3.48, 5.43, 30.01], [-5.91, 5.92, 28.78], [-3.97, 7.86, 28.78], [-1.54, 7.38, 27.56], [-2.03, 3.98, 26.34], [-4.45, 4.46, 25.11], [-2.51, 6.41, 25.11], [-3.0, 8.83, 23.89], [-3.48, 5.43, 22.67], [-3.0, 3.01, 21.45], [-1.06, 4.95, 21.45], [-1.54, 7.38, 20.22], [-4.94, 6.89, 33.67], [-7.37, 7.38, 32.45], [-5.43, 9.32, 32.45], [-5.91, 11.74, 31.23], [-6.4, 8.35, 30.01], [-8.82, 8.83, 28.78], [-6.88, 10.77, 28.78], [-4.45, 10.29, 27.56], [-4.94, 6.89, 26.34], [-7.37, 7.38, 25.11], [-5.43, 9.32, 25.11], [-5.91, 11.74, 23.89], [-6.4, 8.35, 22.67], [-5.91, 5.92, 21.45], [-3.97, 7.86, 21.45], [-4.45, 10.29, 20.22], [-7.85, 9.8, 33.67], [-10.28, 10.29, 32.45], [-8.34, 12.23, 32.45], [2.82, 3.01, 31.23], [-9.31, 11.26, 30.01], [-0.09, 0.1, 28.78], [1.85, 2.04, 28.78], [-7.37, 13.2, 27.56], [-7.85, 9.8, 26.34], [-10.28, 10.29, 25.11], [-8.34, 12.23, 25.11], [2.82, 3.01, 23.89], [-9.31, 11.26, 22.67], [-8.82, 8.83, 21.45], [-6.88, 10.77, 21.45], [-7.37, 13.2, 20.22], [0.88, 1.07, 33.67], [-1.54, 1.55, 32.45], [0.4, 3.49, 32.45], [-0.09, 5.92, 31.23], [-0.57, 2.52, 30.01], [-3.0, 3.01, 28.78], [-1.06, 4.95, 28.78], [1.37, 4.46, 27.56], [0.88, 1.07, 26.34], [-1.54, 1.55, 25.11], [0.4, 3.49, 25.11], [-0.09, 5.92, 23.89], [-0.57, 2.52, 22.67], [-0.09, 0.1, 21.45], [1.85, 2.04, 21.45], [1.37, 4.46, 20.22]], "relaxed_positions_A": [[-3.89, 11.65, 6.65], [-5.83, 9.71, 9.11], [-5.83, 11.65, 10.21], [-3.89, 9.71, 10.21], [-3.89, 11.65, 11.29], [-5.82, 9.71, 13.49], [-3.9, 11.61, 15.63], [-3.93, 9.65, 16.8], [-5.83, 11.64, 16.84], [-5.85, 9.68, 17.86], [-7.77, 11.65, 6.65], [-5.83, 13.59, 9.11], [-9.71, 11.65, 10.21], [-7.77, 9.71, 10.21], [-7.77, 11.65, 11.29], [-5.82, 13.59, 13.49], [-7.77, 11.67, 15.64], [-7.77, 9.7, 16.8], [-9.67, 11.7, 16.91], [-9.69, 9.71, 17.88], [-0.01, 7.76, 6.65], [-1.95, 5.82, 9.11], [-1.95, 7.77, 10.21], [-0.01, 5.82, 10.21], [-0.01, 7.77, 11.29], [-1.94, 5.82, 13.49], [-0.02, 7.77, 15.64], [0.01, 5.83, 16.84], [-1.99, 7.73, 16.8], [-1.95, 5.81, 17.88], [-3.89, 7.76, 6.65], [-1.95, 9.71, 9.11], [-5.83, 7.77, 10.21], [-3.89, 5.82, 10.21], [-3.89, 7.77, 11.29], [-1.94, 9.71, 13.49], [-3.94, 7.7, 15.64], [-3.93, 5.79, 16.91], [-5.87, 7.71, 16.89], [-2.03, 9.63, 17.94], [3.87, 3.88, 6.65], [1.93, 1.94, 9.11], [1.93, 3.88, 10.21], [-7.77, 13.59, 10.21], [3.87, 3.88, 11.29], [1.94, 1.94, 13.49], [0.06, 0.06, 15.64], [-7.73, 13.64, 16.8], [2.0, 3.93, 16.8], [2.02, 2.03, 17.94], [-0.01, 3.88, 6.65], [1.93, 5.82, 9.11], [-1.95, 3.88, 10.21], [-0.01, 1.94, 10.21], [-0.01, 3.88, 11.29], [1.94, 5.82, 13.49], [0.03, 3.9, 15.63], [0.06, 1.99, 16.89], [-1.93, 3.89, 16.8], [-1.91, 1.97, 17.86], [-2.01, 3.96, 33.73], [-4.44, 4.45, 32.51], [-2.5, 6.39, 32.51], [-2.98, 8.82, 31.28], [-3.47, 5.42, 30.06], [-5.9, 5.9, 28.84], [-3.96, 7.85, 28.84], [-1.53, 7.36, 27.62], [-2.01, 3.96, 26.39], [-4.43, 4.45, 25.18], [-2.49, 6.39, 25.2], [-2.99, 8.81, 24.02], [-3.45, 5.44, 22.79], [-2.93, 2.94, 21.54], [-1.11, 4.96, 21.56], [-1.39, 7.53, 20.39], [-4.93, 6.88, 33.73], [-7.35, 7.36, 32.51], [-5.41, 9.3, 32.51], [-5.9, 11.73, 31.28], [-6.38, 8.33, 30.06], [-8.81, 8.82, 28.84], [-6.87, 10.76, 28.84], [-4.44, 10.27, 27.62], [-4.93, 6.88, 26.39], [-7.35, 7.37, 25.18], [-5.4, 9.31, 25.2], [-5.9, 11.73, 24.0], [-6.36, 8.36, 22.79], [-5.84, 5.96, 21.67], [-3.93, 7.9, 21.51], [-4.22, 10.47, 20.35], [-7.84, 9.79, 33.73], [-10.26, 10.27, 32.51], [-8.32, 12.21, 32.51], [2.84, 2.99, 31.28], [-9.29, 11.24, 30.06], [-0.07, 0.08, 28.84], [1.87, 2.02, 28.84], [-7.35, 13.18, 27.62], [-7.84, 9.79, 26.39], [-10.27, 10.26, 25.2], [-8.33, 12.2, 25.18], [2.84, 3.0, 24.02], [-9.31, 11.22, 22.79], [-8.84, 8.88, 21.56], [-6.81, 10.7, 21.54], [-7.52, 13.05, 20.4], [0.9, 1.05, 33.73], [-1.53, 1.54, 32.51], [0.41, 3.48, 32.51], [-0.07, 5.9, 31.28], [-0.56, 2.51, 30.06], [-2.98, 2.99, 28.84], [-1.04, 4.93, 28.84], [1.38, 4.45, 27.62], [0.9, 1.05, 26.39], [-1.54, 1.53, 25.21], [0.4, 3.47, 25.18], [-0.07, 5.91, 24.0], [-0.59, 2.48, 22.79], [-0.12, 0.06, 21.51], [1.81, 1.96, 21.67], [1.19, 4.22, 20.35]], "largest_force_eV_per_A": 0.065}, "run_times": ["structure search with the learned potential PET-MAD and D3 (124 atoms): 216 s on 16 vCPUs (AMD EPYC).", "r²SCAN+rVV10 relaxation of a slab in our DFT code, 2 runs (124 atoms): 1,932 to 3,437 s each on 60 vCPUs (AMD EPYC).", "r²SCAN+rVV10 single point of a slab in our DFT code (124 atoms): 642 s on 60 vCPUs (AMD EPYC).", "r²SCAN+rVV10 relaxation of a slab in our DFT code, 2 runs (60 atoms): 456 to 848 s each on 16 vCPUs (AMD EPYC, Intel Xeon).", "r²SCAN+rVV10 single point of a slab in our DFT code, 2 runs (60 atoms): 196 to 348 s each on 16 vCPUs (Intel Xeon).", "r²SCAN+rVV10 relaxation of a slab in our DFT code (64 atoms): 278 s on 16 vCPUs (AMD EPYC).", "r²SCAN+rVV10 single point of a slab in our DFT code (64 atoms): 128 s on 16 vCPUs (AMD EPYC).", "r²SCAN+rVV10 single point of a slab in our DFT code, with no result: 12,035 s on 60 vCPUs (Intel Xeon).", "a step, with no result as it stopped with an error, 4 runs: 3 to 8 s each on 16 vCPUs (AMD EPYC, Intel Xeon)."]}